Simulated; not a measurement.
{"formula": "NbMo3Fe8", "space_group": "P3m1", "property": "magnetic moments under pressure", "method": {"name": "r²SCAN, from cells of slightly less and more volume with the shape and atoms relaxed, at 0 K", "program": "dft", "known_error": "In our tests of r²SCAN on three strongly magnetic metals, the net moment's fall with pressure was within 12% of the measured one in two of them, but three times too small in YFe₂, and in 29 crystals whose d ln m/d ln V was 1 or more, another meta-GGA found no magnetic order in half, and typically differed by a factor of two in the rest."}, "notes": ["The remaining notes are on the crystal's structure and ground state.", "r²SCAN puts the magnetic metals Cr, Fe and Co too low in energy beside many of their compounds, so one that has been made can seem unstable, most of all where that element is among its competing phases.", "r²SCAN can give a metal moments that are too large, or that the real one lacks, and can choose the wrong order."], "structure": {"cell": {"a": 4.825, "c": 7.876}, "sites": [["Nb", "1a", 0, 0, 0], ["Mo", "1a", 0, 0, 0.3844], ["Mo", "1b", "1/3", "2/3", 0.4991], ["Mo", "1b", "1/3", "2/3", 0.8741], ["Fe", "1c", "2/3", "1/3", 0.4387], ["Fe", "1c", "2/3", "1/3", 0.938], ["Fe", "3d", 0.4972, 0.5028, 0.1905], ["Fe", "3d", 0.8358, 0.1642, 0.6875]], "relaxed_in": "r²SCAN", "starting_structure": "a calculated one from the Alexandria database"}, "values": {"log_moment_slope_with_log_volume": 0.91, "hydrostatic_bulk_modulus_GPa": 198}, "ground_state": {"method": "r²SCAN", "program": "dft", "energy_above_hull_meV_per_atom": 120, "magnetic_order": "ferromagnetic"}, "notes_on_the_results": {"notes": ["With 2% less and more volume (steps of 0.02 in ln V), and the shape and atoms relaxed, in the same magnetic order, the pressure changes by +4.12 and −3.79 GPa, which is a bulk modulus of 198 GPa. Each 1% of volume changes a by 0.33% and c by 0.33%.", "The integral of the spin density's size, which is 2.03 μB per atom, changes by −1.86% when squeezed and by +1.79% when stretched, so d ln m/d ln V is 0.91. The net moment changes by −0.282 and +0.262 μB per formula unit."]}, "run_times": {"this_property": ["r²SCAN relaxation in a fixed cell, 5 runs (12 atoms, 700 k-points, spin-polarised): from 38 s to 53 s (both of those: 3 steps) on 16 vCPUs (AMD EPYC), summing to 3.8 min."]}}